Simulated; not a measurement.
{"material": "amorphous Al₀.₈Si₀.₂O₁.₆ on SiGe", "family": "amorphous insulators on silicon, germanium and other cubic channels", "design": {"channel": "SiGe", "host": "Al", "guest": "Si", "share": 0.2, "nitrogen": 0}, "what": "one periodic stack of amorphous Al₀.₈Si₀.₂O₁.₆ and SiGe(001), with two interfaces", "formula": "Al44Ge44O104Si55", "method": "A stack is periodic, with two abrupt interfaces on SiGe(001), and has no native oxide, interlayer, hydrogen or fixed charge. The insulator has just enough extra anions to take the electrons of the faces' cut bonds. The channel is an unstrained, ordered cell of eight atoms, and not a random alloy. The insulator was melted and quenched between the faces by the learned potential PET-MAD, with every mass set to 25 u, under restraints that keep the channel whole, its back bonds free of anions, the anions apart and the film unpolarised. Then r²SCAN relaxed it for up to about eight steps at one k-point, with the channel's inner planes held, and lined up the two sides by the potentials at their atoms. The insulator's edges are medians over 6 cells of the glass alone, which PET-MAD quenched and r²SCAN relaxed. They are from PBE0 with 1/ε∞ of exact exchange, in one snapshot of PET-MAD's zero-point and 300 K vibrations. The channel's edges are HSE06's at r²SCAN's lattice, with the valence edge raised as spin–orbit coupling raises r²SCAN's. The code is our DFT code, but for the channel's lattice and spin–orbit shift and the glass's ε∞, which are VASP's.", "check_against_measurements": {"summary": "This method failed its check, against internal photoemission from one group on 12 channels and photoemission from seven groups on silicon. Between channels, a change in the insulator's conduction edge over the channel's valence edge was 0.68 eV off (root mean square), where 0.5 was allowed and predicting no change gives 0.70. A change of insulator was 0.69 eV off for electrons, against 0.64, and 0.87 for holes, against 0.92. Without silica, both were about twice as far off as predicting no change. Against internal photoemission, the conduction edges of insulators other than silica lay 0.5 eV too low on silicon, on average, and 0.5 eV too high on germanium. Barriers for holes were 0.7 eV too high on average, and Al₂O₃'s and HfO₂'s on silicon 0.9 to 2.3 eV too high. Nine of the alloy channels weren't compared, SiGe among them. The channel's gap, which the barrier for electrons subtracts, is unchecked, as are the density, the permittivity and the bonds.", "properties": {}}, "caveats": ["The potential feels no long-range field, and it sets where the ions near the interface end up, and so the interface's dipole. Melting eight pairs again in r²SCAN moved their mean barriers by up to 0.7 eV, and the standard errors leave that out.", "A stack has a gap if r²SCAN gives it over 0.3 eV at its one k-point. The others are averaged in, and the mean is unsound if they are the majority.", "By our own rule, a cell is partly crystallised if its cations' strongest Bragg peak is over half a perfect crystal's. Glassy ones have 0.15 to 0.4 of it, and some lie between.", "The hybrid's gaps of these glasses can miss those of real films by about 2 eV either way. Silica's is 9.9 eV against a measured 8.9 (Afanas'ev and Stesmans, 2000)."], "this_stack": {"electron_barrier_ev": 1.186, "hole_barrier_ev": 5.467, "r2scan_gap_at_one_k_point_ev": 0.566}, "mean_of_all_stacks": {"electron_barrier_ev": 2.455, "hole_barrier_ev": 4.197, "percent_with_a_gap": 60.0}, "partly_crystallised": false, "strongest_bragg_peak_of_the_cations": 0.176, "mean_atom_of_the_channel_faces": {"bonds_to_insulator_anions": 2.0, "bonds_to_insulator_cations": 0.0, "bonds_along_the_face": 0.0, "share_with_under_four_bonds": 0.0}, "largest_force_left_ev_angstrom": 0.085, "quench_ps": 13.8, "structure_from_learned_potential": {"lattice_angstrom": [[11.106, 0.0, 0.0], [0.0, 11.106, 0.0], [0.0, 0.0, 33.436]], "sites_fractional": [["Si", 0.0251, 0.0109, 0.4198], ["Ge", 0.2307, 0.2219, 0.418], ["Si", 0.9773, 0.456, 0.4189], ["Ge", 0.2712, 0.7701, 0.4194], ["Si", 0.4902, 0.9663, 0.4205], ["Ge", 0.7621, 0.2561, 0.4172], ["Si", 0.5228, 0.5138, 0.4208], ["Ge", 0.7313, 0.7221, 0.415], ["Si", 0.1177, 0.3626, 0.375], ["Ge", 0.3866, 0.1158, 0.3782], ["Si", 0.1249, 0.8751, 0.376], ["Ge", 0.3808, 0.6181, 0.3778], ["Si", 0.6185, 0.3723, 0.3765], ["Ge", 0.8825, 0.1156, 0.3765], ["Si", 0.6182, 0.866, 0.3741], ["Ge", 0.8864, 0.6138, 0.377], ["Si", 0.9988, 0.2437, 0.3323], ["Ge", 0.25, 0.0011, 0.3339], ["Si", 0.0037, 0.7474, 0.3346], ["Ge", 0.2443, 0.4979, 0.3353], ["Si", 0.5008, 0.2471, 0.3343], ["Ge", 0.7457, 0.9976, 0.3344], ["Si", 0.4978, 0.7443, 0.3326], ["Ge", 0.7468, 0.4984, 0.334], ["Si", 0.1223, 0.125, 0.2906], ["Ge", 0.3778, 0.375, 0.2906], ["Si", 0.1223, 0.625, 0.2906], ["Ge", 0.3778, 0.875, 0.2906], ["Si", 0.6223, 0.125, 0.2906], ["Ge", 0.8778, 0.375, 0.2906], ["Si", 0.6223, 0.625, 0.2906], ["Ge", 0.8778, 0.875, 0.2906], ["Si", 0.0027, 0.0, 0.2491], ["Ge", 0.2472, 0.25, 0.2491], ["Si", 0.0027, 0.5, 0.2491], ["Ge", 0.2472, 0.75, 0.2491], ["Si", 0.5027, 0.0, 0.2491], ["Ge", 0.7472, 0.25, 0.2491], ["Si", 0.5027, 0.5, 0.2491], ["Ge", 0.7472, 0.75, 0.2491], ["Si", 0.1223, 0.375, 0.2076], ["Ge", 0.3778, 0.125, 0.2076], ["Si", 0.1223, 0.875, 0.2076], ["Ge", 0.3778, 0.625, 0.2076], ["Si", 0.6223, 0.375, 0.2076], ["Ge", 0.8778, 0.125, 0.2076], ["Si", 0.6223, 0.875, 0.2076], ["Ge", 0.8778, 0.625, 0.2076], ["Si", 0.0027, 0.25, 0.1661], ["Ge", 0.2472, 0.0, 0.1661], ["Si", 0.0027, 0.75, 0.1661], ["Ge", 0.2472, 0.5, 0.1661], ["Si", 0.5027, 0.25, 0.1661], ["Ge", 0.7472, 0.0, 0.1661], ["Si", 0.5027, 0.75, 0.1661], ["Ge", 0.7472, 0.5, 0.1661], ["Si", 0.1223, 0.125, 0.1246], ["Ge", 0.3778, 0.375, 0.1246], ["Si", 0.1223, 0.625, 0.1246], ["Ge", 0.3778, 0.875, 0.1246], ["Si", 0.6223, 0.125, 0.1246], ["Ge", 0.8778, 0.375, 0.1246], ["Si", 0.6223, 0.625, 0.1246], ["Ge", 0.8778, 0.875, 0.1246], ["Si", 0.0016, 0.008, 0.0815], ["Ge", 0.2441, 0.2549, 0.0839], ["Si", 0.0062, 0.5016, 0.0815], ["Ge", 0.2437, 0.756, 0.083], ["Si", 0.5009, 0.9998, 0.0845], ["Ge", 0.7514, 0.25, 0.0833], ["Si", 0.5042, 0.5007, 0.0866], ["Ge", 0.7482, 0.7498, 0.0834], ["Si", 0.1359, 0.3858, 0.0393], ["Ge", 0.3779, 0.1293, 0.0465], ["Si", 0.1222, 0.8836, 0.0401], ["Ge", 0.3947, 0.6387, 0.0493], ["Si", 0.6231, 0.3794, 0.0467], ["Ge", 0.8887, 0.1461, 0.038], ["Si", 0.619, 0.8765, 0.0436], ["Ge", 0.8869, 0.6343, 0.0415], ["Si", 0.0377, 0.254, 0.9945], ["Ge", 0.2383, 0.0315, 0.0018], ["Si", 0.9774, 0.7873, 0.0002], ["Ge", 0.2718, 0.5307, 0.0051], ["Si", 0.5138, 0.243, 0.0093], ["Ge", 0.7502, 0.0043, 0.0067], ["Si", 0.5233, 0.7314, 0.0029], ["Ge", 0.7342, 0.5194, 0.0067], ["O", 0.5286, 0.061, 0.8324], ["O", 0.3592, 0.7046, 0.7652], ["O", 0.9988, 0.5546, 0.5336], ["Al", 0.6559, 0.1265, 0.5804], ["O", 0.7239, 0.2039, 0.4645], ["O", 0.6612, 0.5019, 0.8932], ["O", 0.7144, 0.9818, 0.6817], ["Al", 0.0761, 0.5334, 0.695], ["O", 0.6516, 0.1391, 0.7498], ["Si", 0.1073, 0.3901, 0.921], ["O", 0.9415, 0.4551, 0.6637], ["O", 0.9661, 0.945, 0.4574], ["O", 0.559, 0.3853, 0.747], ["Si", 0.9979, 0.7739, 0.6419], ["Al", 0.4896, 0.3946, 0.7939], ["Al", 0.0325, 0.2128, 0.752], ["O", 0.9574, 0.2021, 0.7071], ["O", 0.2279, 0.322, 0.9303], ["Al", 0.8855, 0.043, 0.6891], ["O", 0.3063, 0.1444, 0.5411], ["O", 0.5783, 0.2887, 0.8285], ["Al", 0.5186, 0.5031, 0.8731], ["O", 0.6712, 0.9252, 0.7701], ["Al", 0.3912, 0.0299, 0.9151], ["Si", 0.6372, 0.6581, 0.6807], ["Si", 0.254, 0.678, 0.5111], ["O", 0.0069, 0.3286, 0.9517], ["Si", 0.2192, 0.0736, 0.8463], ["Al", 0.6527, 0.1419, 0.9409], ["O", 0.2521, 0.0126, 0.7254], ["O", 0.0426, 0.4909, 0.46], ["O", 0.8686, 0.8857, 0.9895], ["O", 0.7742, 0.3508, 0.7837], ["O", 0.447, 0.3631, 0.8882], ["Al", 0.2687, 0.4182, 0.661], ["O", 0.7209, 0.9593, 0.5983], ["O", 0.3286, 0.8046, 0.6867], ["Si", 0.221, 0.0989, 0.7608], ["Si", 0.7388, 0.8908, 0.6421], ["Al", 0.0028, 0.302, 0.6639], ["O", 0.8789, 0.5294, 0.8951], ["O", 0.5261, 0.7871, 0.8186], ["Al", 0.0045, 0.9186, 0.7686], ["Al", 0.6618, 0.0848, 0.4893], ["O", 0.5234, 0.121, 0.9108], ["O", 0.1688, 0.5368, 0.7456], ["O", 0.254, 0.6802, 0.8279], ["O", 0.2772, 0.2769, 0.4637], ["Al", 0.3888, 0.4903, 0.5054], ["Al", 0.4804, 0.2042, 0.8654], ["O", 0.5161, 0.1878, 0.5999], ["O", 0.6172, 0.1499, 0.9931], ["O", 0.7256, 0.2602, 0.9214], ["Al", 0.9481, 0.7208, 0.8133], ["O", 0.1923, 0.2395, 0.7473], ["Al", 0.0131, 0.6994, 0.5526], ["O", 0.0772, 0.0668, 0.7721], ["O", 0.626, 0.6108, 0.4315], ["O", 0.3575, 0.4219, 0.7056], ["Al", 0.7885, 0.3934, 0.9074], ["O", 0.1067, 0.3359, 0.5222], ["O", 0.1275, 0.8426, 0.6391], ["Al", 0.4438, 0.2092, 0.5479], ["Al", 0.372, 0.3777, 0.9356], ["O", 0.3474, 0.5188, 0.9576], ["O", 0.1218, 0.1103, 0.4349], ["O", 0.2188, 0.7385, 0.4684], ["Al", 0.203, 0.6687, 0.7753], ["O", 0.0976, 0.1503, 0.8514], ["Al", 0.8312, 0.8865, 0.9341], ["Al", 0.6517, 0.0604, 0.7981], ["Al", 0.1773, 0.7805, 0.8621], ["O", 0.3914, 0.3551, 0.533], ["O", 0.4781, 0.9363, 0.7213], ["O", 0.7503, 0.3682, 0.701], ["O", 0.699, 0.899, 0.8466], ["O", 0.4442, 0.6426, 0.8804], ["O", 0.5796, 0.7166, 0.7209], ["O", 0.0337, 0.7119, 0.8615], ["O", 0.5324, 0.2672, 0.6753], ["O", 0.9997, 0.3091, 0.7922], ["O", 0.3377, 0.379, 0.7901], ["Al", 0.3983, 0.7489, 0.9159], ["O", 0.1669, 0.7311, 0.5451], ["Al", 0.4376, 0.7765, 0.7262], ["O", 0.9132, 0.8191, 0.5346], ["O", 0.1696, 0.6493, 0.9937], ["O", 0.8668, 0.3707, 0.4317], ["O", 0.9569, 0.0432, 0.5768], ["O", 0.556, 0.5426, 0.6699], ["O", 0.869, 0.1129, 0.6454], ["Al", 0.8497, 0.9491, 0.5576], ["O", 0.1992, 0.9328, 0.8542], ["O", 0.6258, 0.6324, 0.9931], ["O", 0.3371, 0.3096, 0.6329], ["Al", 0.2432, 0.2613, 0.5141], ["O", 0.0729, 0.39, 0.8728], ["O", 0.4625, 0.4665, 0.4608], ["O", 0.7783, 0.1146, 0.8249], ["O", 0.5835, 0.1343, 0.5335], ["O", 0.7723, 0.6106, 0.6907], ["O", 0.2887, 0.0907, 0.8028], ["O", 0.7732, 0.7708, 0.4622], ["O", 0.3293, 0.1245, 0.8759], ["Si", 0.8365, 0.4826, 0.6959], ["O", 0.8824, 0.865, 0.6519], ["Al", 0.208, 0.728, 0.6624], ["O", 0.4431, 0.8918, 0.8931], ["O", 0.6565, 0.7707, 0.6484], ["Si", 0.082, 0.4702, 0.5065], ["Al", 0.2588, 0.3957, 0.7461], ["Al", 0.8607, 0.8718, 0.4855], ["Al", 0.4174, 0.6685, 0.8203], ["Al", 0.5134, 0.4114, 0.6954], ["O", 0.4521, 0.7699, 0.9636], ["O", 0.8969, 0.9688, 0.8964], ["Al", 0.1362, 0.6759, 0.944], ["O", 0.8573, 0.3164, 0.8606], ["O", 0.0068, 0.7613, 0.953], ["O", 0.3825, 0.878, 0.4345], ["O", 0.5623, 0.0096, 0.459], ["O", 0.1039, 0.5388, 0.9201], ["Al", 0.6873, 0.2956, 0.7413], ["O", 0.9276, 0.8947, 0.814], ["Al", 0.7423, 0.2717, 0.8288], ["O", 0.7519, 0.7572, 0.9239], ["O", 0.3934, 0.0801, 0.6565], ["O", 0.9309, 0.4959, 0.7344], ["O", 0.975, 0.5492, 0.8163], ["Al", 0.5403, 0.9119, 0.8525], ["O", 0.7249, 0.0031, 0.9521], ["O", 0.1227, 0.138, 0.9878], ["O", 0.5052, 0.5305, 0.8202], ["O", 0.2374, 0.7502, 0.9112], ["O", 0.7864, 0.2064, 0.5827], ["Al", 0.6249, 0.9906, 0.7242], ["O", 0.7712, 0.986, 0.513], ["O", 0.7959, 0.6958, 0.8015], ["Al", 0.0077, 0.2745, 0.8447], ["O", 0.1331, 0.3742, 0.6866], ["Al", 0.6839, 0.7984, 0.8025], ["O", 0.0744, 0.769, 0.7766], ["Al", 0.012, 0.5503, 0.8694], ["Al", 0.7597, 0.608, 0.9189], ["Si", 0.9136, 0.1594, 0.6015], ["O", 0.3933, 0.6453, 0.5203], ["Al", 0.9112, 0.445, 0.7833], ["O", 0.2223, 0.5273, 0.5054], ["Al", 0.8421, 0.9746, 0.8495], ["O", 0.0144, 0.2566, 0.6153], ["O", 0.4478, 0.297, 0.9712], ["Si", 0.4411, 0.2108, 0.642], ["O", 0.9191, 0.9549, 0.7286], ["O", 0.309, 0.0005, 0.9563], ["Al", 0.3533, 0.9704, 0.6888], ["O", 0.7792, 0.4888, 0.9571], ["O", 0.219, 0.5701, 0.6603], ["O", 0.9662, 0.6989, 0.6034], ["O", 0.0428, 0.6904, 0.6827]]}, "structure_after_r2scan": {"lattice_angstrom": [[11.106, 0.0, 0.0], [0.0, 11.106, 0.0], [0.0, 0.0, 33.436]], "sites_fractional": [["Si", 0.0214, 0.0101, 0.4157], ["Ge", 0.2269, 0.2223, 0.413], ["Si", 0.975, 0.4559, 0.4132], ["Ge", 0.2706, 0.7718, 0.4152], ["Si", 0.4875, 0.9711, 0.4164], ["Ge", 0.7594, 0.2553, 0.4147], ["Si", 0.5204, 0.5138, 0.4163], ["Ge", 0.7314, 0.722, 0.4112], ["Si", 0.1164, 0.3617, 0.3717], ["Ge", 0.3839, 0.1185, 0.3758], ["Si", 0.1229, 0.8727, 0.3741], ["Ge", 0.3784, 0.6197, 0.3756], ["Si", 0.6166, 0.3688, 0.3751], ["Ge", 0.8792, 0.1165, 0.3746], ["Si", 0.6186, 0.867, 0.3728], ["Ge", 0.8854, 0.6159, 0.3746], ["Si", 0.9966, 0.2423, 0.3306], ["Ge", 0.2486, 0.9996, 0.3327], ["Si", 0.0027, 0.7471, 0.3328], ["Ge", 0.2439, 0.4976, 0.3336], ["Si", 0.4998, 0.2469, 0.3326], ["Ge", 0.7447, 0.9967, 0.3328], ["Si", 0.4977, 0.745, 0.3316], ["Ge", 0.7453, 0.4962, 0.3331], ["Si", 0.1223, 0.125, 0.2906], ["Ge", 0.3778, 0.375, 0.2906], ["Si", 0.1223, 0.625, 0.2906], ["Ge", 0.3778, 0.875, 0.2906], ["Si", 0.6223, 0.125, 0.2906], ["Ge", 0.8778, 0.375, 0.2906], ["Si", 0.6223, 0.625, 0.2906], ["Ge", 0.8778, 0.875, 0.2906], ["Si", 0.0027, 0.0, 0.2491], ["Ge", 0.2472, 0.25, 0.2491], ["Si", 0.0027, 0.5, 0.2491], ["Ge", 0.2472, 0.75, 0.2491], ["Si", 0.5027, 0.0, 0.2491], ["Ge", 0.7472, 0.25, 0.2491], ["Si", 0.5027, 0.5, 0.2491], ["Ge", 0.7472, 0.75, 0.2491], ["Si", 0.1223, 0.375, 0.2076], ["Ge", 0.3778, 0.125, 0.2076], ["Si", 0.1223, 0.875, 0.2076], ["Ge", 0.3778, 0.625, 0.2076], ["Si", 0.6223, 0.375, 0.2076], ["Ge", 0.8778, 0.125, 0.2076], ["Si", 0.6223, 0.875, 0.2076], ["Ge", 0.8778, 0.625, 0.2076], ["Si", 0.0027, 0.25, 0.1661], ["Ge", 0.2472, 0.0, 0.1661], ["Si", 0.0027, 0.75, 0.1661], ["Ge", 0.2472, 0.5, 0.1661], ["Si", 0.5027, 0.25, 0.1661], ["Ge", 0.7472, 0.0, 0.1661], ["Si", 0.5027, 0.75, 0.1661], ["Ge", 0.7472, 0.5, 0.1661], ["Si", 0.1223, 0.125, 0.1246], ["Ge", 0.3778, 0.375, 0.1246], ["Si", 0.1223, 0.625, 0.1246], ["Ge", 0.3778, 0.875, 0.1246], ["Si", 0.6223, 0.125, 0.1246], ["Ge", 0.8778, 0.375, 0.1246], ["Si", 0.6223, 0.625, 0.1246], ["Ge", 0.8778, 0.875, 0.1246], ["Si", 0.998, 0.0094, 0.0812], ["Ge", 0.2459, 0.2534, 0.0825], ["Si", 0.0037, 0.5032, 0.0806], ["Ge", 0.244, 0.7563, 0.0817], ["Si", 0.4986, 0.9989, 0.0826], ["Ge", 0.7479, 0.252, 0.0831], ["Si", 0.4994, 0.505, 0.0866], ["Ge", 0.7456, 0.7505, 0.0818], ["Si", 0.132, 0.3843, 0.0378], ["Ge", 0.3776, 0.1273, 0.0419], ["Si", 0.1143, 0.883, 0.039], ["Ge", 0.3955, 0.6378, 0.0448], ["Si", 0.6132, 0.379, 0.0471], ["Ge", 0.8825, 0.1479, 0.0365], ["Si", 0.6153, 0.8745, 0.0394], ["Ge", 0.8803, 0.6316, 0.038], ["Si", 0.0315, 0.2513, 0.9936], ["Ge", 0.2263, 0.0294, 0.9999], ["Si", 0.9675, 0.7903, 0.9977], ["Ge", 0.2613, 0.5333, 0.0022], ["Si", 0.5066, 0.2544, 0.0047], ["Ge", 0.7463, 0.0076, 0.0032], ["Si", 0.5274, 0.7256, 0.9966], ["Ge", 0.7265, 0.5077, 0.0051], ["O", 0.5033, 0.0512, 0.8297], ["O", 0.3297, 0.7023, 0.7616], ["O", 0.9929, 0.5558, 0.5258], ["Al", 0.634, 0.1213, 0.5835], ["O", 0.7238, 0.2028, 0.4624], ["O", 0.6302, 0.5039, 0.8937], ["O", 0.7037, 0.9831, 0.6775], ["Al", 0.0301, 0.5259, 0.7028], ["O", 0.6299, 0.1336, 0.7479], ["Si", 0.0853, 0.3898, 0.9201], ["O", 0.9016, 0.4512, 0.6656], ["O", 0.9578, 0.9475, 0.4532], ["O", 0.5231, 0.374, 0.7473], ["Si", 0.9809, 0.751, 0.6386], ["Al", 0.4553, 0.3847, 0.7942], ["Al", 0.0008, 0.2092, 0.75], ["O", 0.9266, 0.2038, 0.7036], ["O", 0.2079, 0.3228, 0.9268], ["Al", 0.8668, 0.0476, 0.6883], ["O", 0.3028, 0.1418, 0.5338], ["O", 0.5432, 0.2783, 0.8265], ["Al", 0.4912, 0.5015, 0.8712], ["O", 0.6494, 0.921, 0.767], ["Al", 0.3672, 0.021, 0.9128], ["Si", 0.6078, 0.6551, 0.6821], ["Si", 0.2502, 0.6788, 0.5071], ["O", 0.9896, 0.3226, 0.9507], ["Si", 0.1937, 0.0711, 0.8438], ["Al", 0.6354, 0.1433, 0.9331], ["O", 0.2363, 0.0153, 0.7234], ["O", 0.0453, 0.4903, 0.4535], ["O", 0.8589, 0.8894, 0.9854], ["O", 0.7383, 0.3445, 0.7885], ["O", 0.42, 0.3613, 0.8856], ["Al", 0.249, 0.4294, 0.6568], ["O", 0.7083, 0.9431, 0.5963], ["O", 0.3073, 0.8067, 0.6841], ["Si", 0.1942, 0.1001, 0.7579], ["Si", 0.7225, 0.8753, 0.6408], ["Al", 0.9794, 0.3115, 0.6621], ["O", 0.8455, 0.5363, 0.8951], ["O", 0.5003, 0.7814, 0.8139], ["Al", 0.9776, 0.913, 0.7662], ["Al", 0.6559, 0.086, 0.4874], ["O", 0.4965, 0.1147, 0.909], ["O", 0.1384, 0.5328, 0.7454], ["O", 0.2285, 0.6801, 0.8253], ["O", 0.2753, 0.2795, 0.4583], ["Al", 0.3851, 0.4913, 0.5014], ["Al", 0.4514, 0.2007, 0.8647], ["O", 0.4902, 0.185, 0.5975], ["O", 0.6171, 0.1834, 0.9829], ["O", 0.6816, 0.253, 0.8972], ["Al", 0.9208, 0.7146, 0.8112], ["O", 0.1596, 0.2388, 0.7424], ["Al", 0.0077, 0.6959, 0.5483], ["O", 0.0509, 0.0629, 0.7678], ["O", 0.6264, 0.6086, 0.4254], ["O", 0.3283, 0.4188, 0.7036], ["Al", 0.7611, 0.3977, 0.9033], ["O", 0.1033, 0.3361, 0.5158], ["O", 0.1041, 0.8295, 0.637], ["Al", 0.4363, 0.209, 0.5444], ["Al", 0.3483, 0.3831, 0.9335], ["O", 0.3198, 0.5297, 0.9507], ["O", 0.1204, 0.1089, 0.4294], ["O", 0.2182, 0.7393, 0.4641], ["Al", 0.1766, 0.6677, 0.7737], ["O", 0.0734, 0.1494, 0.8485], ["Al", 0.8171, 0.8849, 0.9314], ["Al", 0.6271, 0.0543, 0.7963], ["Al", 0.1518, 0.7784, 0.8605], ["O", 0.3874, 0.3545, 0.5282], ["O", 0.4625, 0.9357, 0.7157], ["O", 0.7127, 0.3627, 0.704], ["O", 0.6742, 0.8898, 0.8429], ["O", 0.4183, 0.6421, 0.8761], ["O", 0.5524, 0.7129, 0.7226], ["O", 0.0085, 0.7106, 0.8587], ["O", 0.5007, 0.265, 0.6722], ["O", 0.9712, 0.3049, 0.79], ["O", 0.3039, 0.3723, 0.7884], ["Al", 0.3758, 0.7427, 0.914], ["O", 0.1602, 0.7311, 0.5402], ["Al", 0.4121, 0.7784, 0.7246], ["O", 0.9076, 0.8192, 0.532], ["O", 0.1575, 0.6522, 0.9924], ["O", 0.8627, 0.3738, 0.4262], ["O", 0.921, 0.0634, 0.565], ["O", 0.5304, 0.5375, 0.671], ["O", 0.9128, 0.0479, 0.641], ["Al", 0.8305, 0.943, 0.5542], ["O", 0.1719, 0.9293, 0.8489], ["O", 0.6288, 0.6251, 0.9802], ["O", 0.3061, 0.3091, 0.6298], ["Al", 0.24, 0.2615, 0.5084], ["O", 0.0512, 0.3922, 0.8717], ["O", 0.4591, 0.47, 0.4568], ["O", 0.7517, 0.1084, 0.8247], ["O", 0.5835, 0.1374, 0.5335], ["O", 0.7429, 0.6068, 0.6923], ["O", 0.2604, 0.0951, 0.8001], ["O", 0.7772, 0.7643, 0.4586], ["O", 0.3039, 0.1177, 0.8736], ["Si", 0.7983, 0.4758, 0.6983], ["O", 0.8533, 0.8177, 0.6492], ["Al", 0.1983, 0.7198, 0.6573], ["O", 0.4163, 0.8851, 0.8891], ["O", 0.6238, 0.7689, 0.65], ["Si", 0.0793, 0.4705, 0.5004], ["Al", 0.2304, 0.3931, 0.744], ["Al", 0.8571, 0.8708, 0.4824], ["Al", 0.3915, 0.6641, 0.8188], ["Al", 0.4857, 0.4049, 0.6955], ["O", 0.4504, 0.7636, 0.9582], ["O", 0.8791, 0.9647, 0.8925], ["Al", 0.1209, 0.6727, 0.9432], ["O", 0.842, 0.3267, 0.8571], ["O", 0.9944, 0.7632, 0.9503], ["O", 0.3795, 0.882, 0.4291], ["O", 0.5539, 0.0206, 0.4553], ["O", 0.0748, 0.5384, 0.9198], ["Al", 0.6566, 0.292, 0.7462], ["O", 0.9, 0.889, 0.8109], ["Al", 0.7086, 0.26, 0.8384], ["O", 0.7362, 0.7573, 0.9213], ["O", 0.3619, 0.0783, 0.6517], ["O", 0.8958, 0.4875, 0.7368], ["O", 0.9453, 0.5447, 0.8165], ["Al", 0.5155, 0.9031, 0.8493], ["O", 0.7147, 0.0109, 0.9479], ["O", 0.1168, 0.1384, 0.9822], ["O", 0.4759, 0.5236, 0.818], ["O", 0.2159, 0.7465, 0.9083], ["O", 0.7566, 0.189, 0.6036], ["Al", 0.6098, 0.9879, 0.7209], ["O", 0.7566, 0.9762, 0.5085], ["O", 0.7715, 0.6895, 0.7957], ["Al", 0.9884, 0.2768, 0.843], ["O", 0.1063, 0.3924, 0.6824], ["Al", 0.6583, 0.7911, 0.7982], ["O", 0.0456, 0.7629, 0.7728], ["Al", 0.9807, 0.5517, 0.8703], ["Al", 0.7232, 0.6058, 0.9249], ["Si", 0.8973, 0.1422, 0.604], ["O", 0.3893, 0.6457, 0.5166], ["Al", 0.8728, 0.4366, 0.7874], ["O", 0.2193, 0.5283, 0.5002], ["Al", 0.8161, 0.9674, 0.847], ["O", 0.9837, 0.2536, 0.6157], ["O", 0.4275, 0.3164, 0.9707], ["Si", 0.4094, 0.2105, 0.639], ["O", 0.8928, 0.9514, 0.7262], ["O", 0.2867, 0.9852, 0.9534], ["Al", 0.3325, 0.97, 0.6858], ["O", 0.7553, 0.457, 0.9549], ["O", 0.2425, 0.5786, 0.6454], ["O", 0.9623, 0.6789, 0.5984], ["O", 0.0333, 0.6664, 0.6785]]}, "definitions": "The barrier for holes is the channel's valence edge less the insulator's, and that for electrons is the insulator's conduction edge less the channel's. By our own rule, the glass's valence edge passes over one filled level for every 20 anions, which in oxides usually puts it 0.2 to 0.7 eV under the highest, and with nitrogen can put it further. Its conduction edge passes over up to as many empty levels that are spread over fewer than ten atoms.", "run_times": ["r²SCAN and HSE06 on the channel's crystal in our DFT code (8 atoms): 40 s on 16 vCPUs (AMD EPYC).", "melt, quench and vibrations of the glass with PET-MAD, 6 runs (117 atoms): 1,820 to 1,961 s each on 4 vCPUs (AMD EPYC).", "r²SCAN relaxation of the glass in our DFT code, 6 runs (117 atoms): 81 to 266 s each on 16 vCPUs (AMD EPYC).", "levels of the glass in our DFT code, once with HSE06 and twice with dielectric-dependent PBE0, 6 runs (117 atoms): 115 to 319 s each on 16 vCPUs (AMD EPYC).", "melt and quench of the insulator on the channel with PET-MAD, 10 runs (247 atoms): 644 to 1,574 s each on 16 vCPUs (AMD EPYC, Intel Xeon).", "r²SCAN relaxation of the stack in our DFT code, 10 runs (247 atoms): 149 to 341 s each on 16 vCPUs (AMD EPYC, Intel Xeon)."]}